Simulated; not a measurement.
{"formula": "SnS2", "space_group": "R-3m", "property": "phonon spectrum", "method": {"name": "harmonic phonons by finite displacements in r²SCAN+rVV10", "program": "The DFT code for the forces and phonopy 4.13 for the interpolation, with our own scripts for the force constants and sums", "known_error": "In our tests of r²SCAN on insulators without moments, the highest optical frequency at Γ, without any longitudinal shift, was typically 1.3% from the measured one (91 crystals) and the entropy at 298 K 1.2% (62), with nine in ten within about 6 and 4%, but one soft polar mode was 30% too low."}, "notes": ["The force constants are from frozen waves at 4 distinct wavevectors, on a superlattice that is at least 7 Å across.", "The LO–TO splitting is from Born charges and ε∞ found by perturbation theory with r²SCAN.", "The sums over the modes are given whether or not the crystal survives to each temperature, and leave out anharmonicity and thermal expansion.", "An instability between the calculated wavevectors could be missed, as could a weak one to a uniform strain.", "The Debye temperature is that of a Debye spectrum with the same mean frequency, and can lie far from the usual one, which rests on the sound waves.", "The dispersion's lines are in the reciprocal axes of the conventional cell, and run from Γ up to the wave that doubles the primitive cell. A point with * is interpolated, which is least sure for the lowest branches, and can make a real mode imaginary. At ζ = 0 the longitudinal modes have their shift for that direction. On a superlattice under 10 Å across, a low mode with * can be off by half or more, as one was in our test of HfVGe.", "Wavevectors q are in the reciprocal axes of the conventional cell.", "The values leave out spin–orbit coupling.", "The remaining notes are on the crystal's structure and ground state.", "A crystal with this formula and space group has been made, but this one began from another, predicted structure, and needn't have the same arrangement of atoms.", "The gap in r²SCAN+rVV10 is typically 20 to 30% too narrow, by our tests."], "caution": "Some of these results are doubtful; see the notes after them.", "structure": {"cell": {"a": 3.661, "c": 35.928}, "sites": [["Sn", "6c", 0, 0, 0.0829], ["S", "6c", 0, 0, 0.2097], ["S", "6c", 0, 0, 0.3755]], "relaxed_in": "r²SCAN+rVV10", "starting_structure": "a calculated one from the Open Quantum Materials Database"}, "values": {"has_imaginary_modes": false, "highest_frequency_cm-1": 362, "optical_frequencies_at_gamma_cm-1": [26, 26, 46, 200, 200, 204, 204, 209, 209, 216, 216, 312, 318, 345, 362], "frequencies_at_zone_boundary_cm-1": {"q = (0, 0, 3/2)": [17, 17, 19, 19, 32, 32, 200, 200, 204, 204, 210, 210, 215, 215, 315, 316, 361, 361], "q = (1/2, 0, 1/2)": [74, 76, 98, 98, 173, 175, 191, 194, 248, 250, 254, 263, 285, 290, 307, 311, 315, 316], "q = (0, 1/2, 1)": [74, 76, 98, 99, 173, 175, 186, 199, 246, 251, 257, 260, 288, 288, 309, 309, 315, 316]}, "dispersion_cm-1": {"(ζ, 0, 0)": {"ζ = 0": [0, 0, 0, 26, 26, 46, 200, 200, 204, 204, 209, 216, 216, 312, 313, 318, 345, 362], "ζ = 3/8*": [67, 70, 90, 92, 162, 164, 190, 194, 243, 246, 267, 272, 279, 282, 306, 307, 317, 320], "ζ = 3/4*": [51, 53, 69, 72, 128, 130, 190, 197, 232, 237, 252, 259, 285, 298, 307, 310, 317, 329], "ζ = 9/8*": [28, 38, 41, 44, 73, 74, 195, 200, 219, 220, 224, 227, 258, 287, 311, 314, 345, 348], "ζ = 3/2": [74, 76, 98, 99, 173, 175, 186, 199, 246, 251, 257, 260, 288, 288, 309, 309, 315, 316]}, "(ζ, ζ, 0)": {"ζ = 0": [0, 0, 0, 26, 26, 46, 200, 200, 204, 204, 209, 216, 216, 312, 313, 318, 345, 362], "ζ = 1/6*": [48, 54, 88, 92, 136, 137, 208, 214, 215, 222, 267, 270, 286, 302, 305, 307, 313, 316], "ζ = 1/4*": [48, 52, 128, 129, 159, 161, 220, 225, 230, 236, 269, 271, 282, 290, 298, 305, 307, 308], "ζ = 1/3*": [33, 42, 152, 155, 155, 158, 236, 240, 241, 243, 255, 258, 276, 279, 303, 304, 305, 306], "ζ = 1/2": [74, 76, 98, 99, 173, 175, 186, 199, 246, 251, 257, 260, 288, 288, 309, 309, 315, 316]}, "(0, 0, ζ)": {"ζ = 0": [0, 0, 0, 26, 26, 46, 200, 200, 204, 204, 209, 209, 216, 216, 312, 318, 359, 362], "ζ = 3/8*": [5, 5, 9, 25, 25, 45, 200, 200, 204, 204, 209, 209, 216, 216, 313, 318, 359, 362], "ζ = 3/4*": [10, 10, 17, 24, 24, 42, 200, 200, 204, 204, 209, 209, 216, 216, 313, 318, 360, 362], "ζ = 9/8*": [14, 14, 21, 21, 25, 38, 200, 200, 204, 204, 210, 210, 215, 215, 314, 317, 360, 362], "ζ = 3/2": [17, 17, 19, 19, 32, 32, 200, 200, 204, 204, 210, 210, 215, 215, 315, 316, 361, 361]}}, "density_of_states": {"bin_width_cm-1": 20, "percent_of_modes": [0, 2, 8, 5, 4, 4, 3, 3, 5, 4, 7, 9, 5, 11, 8, 19, 2, 1, 0]}, "mean_frequency_cm-1": 211, "mean_frequency_by_element_cm-1": {"Sn": 140, "S": 247}, "debye_temperature_of_the_mean_frequency_K": 405, "widest_gap_cm-1": 11, "branch_groups": [{"branches": 6, "range_cm-1": [0, 175], "kinetic_energy_percent": {"Sn": 76, "S": 24}}, {"branches": 12, "range_cm-1": [186, 362], "kinetic_energy_percent": {"S": 88, "Sn": 12}}], "zero_point_energy_meV_per_atom": 39.3, "vibrational_free_energy_meV_per_atom": {"50 K": 39, "100 K": 35, "200 K": 20, "298 K": -6, "600 K": -127, "1000 K": -345}, "vibrational_entropy_J_per_K_mol_atoms": {"50 K": 3.3, "100 K": 9.2, "200 K": 20.8, "298 K": 29.4, "600 K": 45.9, "1000 K": 58.5}, "isochoric_heat_capacity_J_per_K_mol_atoms": {"50 K": 5.3, "100 K": 12.6, "200 K": 20.2, "298 K": 22.6, "600 K": 24.3, "1000 K": 24.7}, "isochoric_specific_heat_at_298_K_J_per_g_K": 0.371, "mean_on_site_force_constant_N_per_m": {"Sn": 192, "S": 124}, "rms_displacement_along_one_axis_at_298_K_Å": {"Sn": 0.106, "S": 0.105}, "rms_displacement_along_one_axis_at_0_K_Å": {"Sn": 0.039, "S": 0.052}, "rms_displacement_by_axis_at_298_K_Å": {"Sn": {"c": 0.143, "perpendicular to c": 0.082}, "S": {"c": 0.113, "perpendicular to c": 0.102}}}, "measured": ["Measured on SnS2 (P-3m1): heat capacity 70 J/(mol K), or 23.3 J/(K·mol of atoms) (298 K).", "Measured on SnS2 (P-3m1): heat capacity 70.1 J/(mol K) (298.15 K).", "Measured on SnS2 (P-3m1): heat capacity 70.12 J/(mol K) (298 K).", "Measured on SnS2 (P-3m1): highest zone-centre phonon 339 cm⁻¹ (single crystal, room-temperature far-infrared reflectivity).", "Measured on SnS2 (trigonal, P-3m1): standard entropy 87 J/(mol K).", "Measured on SnS2 (P-3m1): standard entropy 87.5 J/(mol K) (298 K).", "Measured on SnS2 (hexagonal, P-3m1): standard entropy 87.4 J/(mol K) (298.15 K)."], "ground_state": {"method": "r²SCAN+rVV10", "program": "dft", "energy_above_hull_meV_per_atom": 0, "magnetic_order": "none"}, "notes_on_the_results": {"notes": ["The optical frequencies at Γ are without the shift of the longitudinal modes, which takes none above the highest.", "The zone's boundary is listed only where a wave doubles the cell. The softest mode there has 66% of its kinetic energy on Sn and 34% on S, and moves the atoms mostly perpendicular to c.", "The displacements are rough, since they rest on long waves that slide layers, chains or molecules past one another."]}, "run_times": {"this_property": ["r²SCAN+rVV10 single point, 7 runs (6 atoms, 200 k-points): 8 to 18 s each on 4 vCPUs (AMD EPYC), summing to 1.8 min.", "r²SCAN+rVV10 single point, 16 runs (12 atoms, 100 k-points): 7 to 13 s each on 16 vCPUs (AMD EPYC), summing to 2.7 min.", "r²SCAN DFPT permittivity and Born charges with their ground state (6 atoms, 121 k-points, further k-points of its own for the field's response): 33 s on 4 vCPUs (AMD EPYC).", "phonopy, phonon spectrum and thermal properties from given force constants (6 atoms): 2 s on 4 vCPUs (AMD EPYC).", "phonopy, phonon density of states from given force constants (6 atoms): 2 s on 4 vCPUs (AMD EPYC).", "phonopy, phonon dispersion from given force constants (6 atoms): 1 s on 4 vCPUs (AMD EPYC).", "Together these used 53 vCPU-minutes."]}}